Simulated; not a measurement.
{"formula": "Cs3Ga2F9", "space_group": "P6_3/mmc", "property": "band gap under pressure", "method": {"name": "r²SCAN, from cells of slightly less and more volume with the shape and atoms relaxed, at 0 K", "program": "dft", "known_error": "In our tests of r²SCAN on nine mostly stiff crystals without moments, the gap's dE/d ln V was on average 1.0 eV from the measured one and its dE/dP 7 meV per GPa, though a soft crystal's error per GPa can be many times that."}, "notes": ["The remaining notes are on the crystal's structure and ground state.", "The gap of a halide in r²SCAN is typically 25 to 35% too narrow, by our tests."], "values": {"gap_slope_with_pressure_meV_per_GPa": 77.2, "gap_slope_with_log_volume_eV": -1.9, "least_direct_gap_slope_with_log_volume_eV": -1.11, "hydrostatic_bulk_modulus_GPa": 24.6}, "structure": {"cell": {"a": 6.309, "c": 14.702}, "sites": [["Cs", "2c", "1/3", "2/3", 0.25], ["Cs", "4f", "1/3", "2/3", 0.5665], ["Ga", "4e", 0, 0, 0.1533], ["F", "6h", 0.8695, 0.739, 0.25], ["F", "12k", 0.1481, 0.2962, 0.0955]], "relaxed_in": "r²SCAN", "starting_structure": "a calculated one from the Materials Cloud three-dimensional crystals database, as copied in the data set Massive Atomic Diversity"}, "ground_state": {"method": "r²SCAN", "program": "dft", "energy_above_hull_meV_per_atom": 0, "band_gap_eV": 7.03, "magnetic_order": "none"}, "notes_on_the_results": {"notes": ["With 2% less and more volume (steps of 0.02 in ln V), and the shape and atoms relaxed, the pressure changes by +0.52 and −0.46 GPa, which is a bulk modulus of 24.6 GPa. Each 1% of volume changes a by 0.25% and c by 0.50%.", "The r²SCAN gap changes by +38 meV when squeezed and by −38 meV when stretched, so dE/d ln V is −1.90 eV and dE/dP is 77.2 meV per GPa.", "The least direct gap changes by +22 meV when squeezed and by −22 meV when stretched, so its dE/d ln V is −1.11 eV and its dE/dP is 45.2 meV per GPa."]}, "run_times": {"this_property": ["r²SCAN relaxation in a fixed cell, 7 runs (28 atoms, 108 k-points): from 12 s (1 step) to 19 s (5 steps) on 16 vCPUs (AMD EPYC), summing to 1.7 min.", "r²SCAN single point with band energies, 3 runs (28 atoms, 32 k-points, bands at 22 k-points): 11 to 14 s each on 16 vCPUs (AMD EPYC), summing to 36 s.", "Together these used 36 vCPU-minutes."]}}